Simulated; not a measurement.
{"formula": "MgTi4N5", "space_group": "Immm", "property": "surface energy and work function", "of": {"face": "(0 1 1)", "terminations": ["N, with Ti at 0.40 Å, N at 0.80 Å, Ti at 1.21 Å, N at 1.61 Å, Ti at 2.02 Å, N at 2.42 Å and Ti at 2.82 Å beneath it as cut", "Mg, with N at 0.42 Å beneath it as cut"]}, "method": {"name": "r²SCAN on a slab", "program": "dft", "known_error": "In our r²SCAN tests, work functions were 0.2 eV too low on average and up to 0.7 (37 faces of 16 crystals), and five elements' mean surface energies within 21% of measurement; compounds' are untested."}, "notes": ["The surface stress is rough: in our test on one face of a metal, it went from 0.8 to 1.9 N/m with the mesh and the thickness.", "The cut breaks 25.6 Ti–Ti (2.97 to 3.01 Å), 17.1 Ti–N (2.11 Å) and 12.8 Mg–N (2.11 to 2.16 Å) bonds per nm², for the two new faces together.", "The slab's two sides differ, so its energy and stress are their means, and any pair of numbers is in the order of the terminations.", "The slab is bare and stoichiometric. A learned potential (PET-OMat) chose its cut and starting positions, from which r²SCAN relaxed it, with its middle held. A reconstruction may have been missed, and no other thickness was tried."], "structure": {"cell": {"a": 3.002, "b": 4.221, "c": 15.025}, "sites": [["Mg", "2a", 0, 0, 0], ["Ti", "4i", 0, 0, 0.2014], ["Ti", "4i", 0, 0, 0.4006], ["N", "2d", 0.5, 0, 0.5], ["N", "4j", 0.5, 0, 0.1036], ["N", "4j", 0.5, 0, 0.3006]], "relaxed_in": "r²SCAN", "starting_structure": "a calculated one from the Alexandria database", "slab": {"atoms": 30, "thickness_A": 12.2, "surface_cell": {"a": 3.0, "b": 7.95, "gamma": 79.1}}}, "values": {"mean_surface_energy_J_per_m2": 1.92, "work_function_eV": [3.91, 3.49], "mean_tensile_surface_stress_averaged_over_directions_N_per_m": 2.1, "outer_atoms_move_out_from_slab_middle_A": [{"N": -0.14}, {"Mg": 0.1}]}, "ground_state": {"method": "r²SCAN", "program": "dft", "energy_above_hull_meV_per_atom": 7, "magnetic_order": "none"}, "notes_on_the_results": {"notes": ["Another cut of this face gives 1.89 J/m²."]}, "run_times": {"this_property": ["The learned potential PET-OMat, first guess at the structure, which DFT may not use (10 atoms): 11 s on 4 vCPUs (AMD EPYC).", "The learned potential PET-OMat, screening and relaxations of candidate slabs, 3 runs (at most 112 atoms): from 30 s (1 face) to 2.5 min (14 faces) on 16 vCPUs, summing to 3.6 min.", "r²SCAN relaxation in a fixed cell (50 atoms, 36 k-points, cell with vacuum, 6 steps): 4 s on one H100 GPU.", "r²SCAN single point, 2 runs: 30 s (10 atoms, 2,232 k-points) and 54 s (50 atoms, 72 k-points, cell with vacuum) on 16 vCPUs.", "r²SCAN relaxation in a fixed cell, 3 runs (cell with vacuum): from 31 s (40 atoms, 54 k-points, 5 steps) to 60 s (60 atoms, 36 k-points, 6 steps) on 16 vCPUs (AMD EPYC), summing to 2.2 min.", "r²SCAN single point, 6 runs: from 22 s (10 atoms, 2,016 k-points) to 59 s (60 atoms, 72 k-points, cell with vacuum) on 16 vCPUs (AMD EPYC), summing to 3.6 min.", "Together these used 2.9 vCPU-hours and 4 s of an H100.", "These runs were for 4 cuts of its faces together."]}}